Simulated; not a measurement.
{"formula": "La3Ni2Ag4", "space_group": "C2/m", "property": "orbital make-up of the electronic states", "method": {"name": "r²SCAN, with Löwdin's projections of the states", "program": "our DFT code", "known_error": "In our tests on 61 crystals, our DFT code and VASP agreed within 0.05 eV on a centre and 1 point on a share nine times in ten, but another choice of orbitals often changes a share by 10 to 60% of itself, and typically moves a centre by 0.1 eV, or by 0.3 for an early metal's d and 0.7 for a metal's p."}, "notes": ["Our DFT code projects the states on free atoms' orbitals, made orthogonal by Löwdin's method, and our own script averages over energy, so counts and shares are approximate.", "A shell's centre is the mean energy of the middle 80% of its filled states, over all its element's atoms, and its marks are the means around their 10% and 90% points. Its count includes its share of the bonds, so a formally empty shell has one too.", "Energies are from the Fermi level, and states are counted down to −12 eV, or −17 for La 5d. A shell may have gaps between its marks, so its centre is a mean and needn't be a level. Weight in a distant band can pull a mark far out, and the centre too.", "Densities of states are of both spins, and are converged to about 5%, except beside narrow peaks and in dips. Those at the Fermi level are averaged over about 0.1 eV, so beside a steep edge they take in its tail.", "The rest of the states lies in shells that aren't named, such as most elements' outer s, or in no orbital, as between the atoms. Most metals' empty p shells aren't projected on, so their neighbours' counts and shares take in part of that weight.", "The d shell of La is wide enough to take in part of the neighbours' states, so its weight in the filled states and at the Fermi level can be too high.", "The f shell of La is empty in the free atom, so its count is mixed in from other states, and its weight in the filled states and at the Fermi level depends much on the projection."], "structure": {"cell": {"a": 11.583, "b": 4.248, "c": 9.214, "beta": 115.23}, "sites": [["La", "2a", 0, 0, 0], ["La", "4i", 0.3119, 0, 0.365], ["Ni", "4i", 0.3887, 0, 0.7314], ["Ag", "4i", 0.0192, 0, 0.3547], ["Ag", "4i", 0.2679, 0, 0.9184]], "relaxed_in": "r²SCAN", "starting_structure": "a calculated one from the Alexandria database"}, "values": {"filled_shells": {"La 5d": {"electrons_per_atom": 2.3, "centre_eV": -2.15, "lower_mark_eV": -5.2, "upper_mark_eV": -0.3}, "La 4f": {"electrons_per_atom": 0.2, "centre_eV": -1.81, "lower_mark_eV": -5.2, "upper_mark_eV": -0.2}, "Ni 3d": {"electrons_per_atom": 8.9, "centre_eV": -1.52, "lower_mark_eV": -2.2, "upper_mark_eV": -1.1}, "Ag 4d": {"electrons_per_atom": 9.8, "centre_eV": -5.18, "lower_mark_eV": -5.8, "upper_mark_eV": -4.3}}, "states_at_the_fermi_level_per_eV_per_atom": 0.64, "mean_states_per_eV_per_atom_in_ranges_from_the_fermi_level": {"−1.5 to 0 eV": 1.01, "−0.3 to 0 eV": 0.55, "0 to 0.3 eV": 0.71, "0 to 1.5 eV": 0.91}, "shares_at_the_fermi_level_percent": {"La 5d": 52, "Ni 3d": 12, "La 4f": 5, "Ag 4d": 3, "the rest": 28}, "states_at_the_fermi_level_per_eV_per_atom_of_its_element": {"La 5d": 1.01, "La 4f": 0.1, "Ni 3d": 0.36, "Ag 4d": 0.038}}, "ground_state": {"method": "r²SCAN", "program": "our DFT code", "energy_above_hull_meV_per_atom": 70, "magnetic_order": "none"}, "notes_on_the_results": {"notes": ["Within 1.5 eV of the Fermi level the density of states, per eV and atom and averaged over about 0.1 eV, is highest (3.52) at the lower end of that range. Within 1.5 eV of the Fermi level it is lowest (0.34) at −0.55 eV."]}, "run_times": {"this_property": ["Our DFT code, r²SCAN single point with density of states (9 atoms, 9×9×9 k-mesh, 17×17×17 k-mesh for the density of states): 2.5 min on 16 vCPUs (AMD EPYC)."]}}